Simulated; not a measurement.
{"formula": "Fr2Li3I5", "space_group": "C2/m", "property": "electric field gradients and quadrupole couplings", "method": {"name": "r²SCAN+rVV10", "program": "dft", "known_error": "In our tests on 74 crystals, 83 quadrupole couplings of various elements lay typically 10% from the measured ones, and within 25% four times in five, though small ones can be far off."}, "notes": ["The gradients are for atoms at rest. Vzz is the tensor's principal value of largest size. A coupling is the size of eQVzz/h, for the isotope's tabulated quadrupole moment Q (Stone, IAEA, INDC(NDS)-0833, 2021). A site's number counts its element's sites in the structure's order.", "Spin–orbit coupling is left out, which can move the gradients at and beside I. In our tests it moved some heavy elements' by next to nothing, and Bi's in Bi₂Se₃ by over half.", "We haven't compared a gradient at Fr with measurement, so the known error doesn't cover it.", "The remaining notes are on the crystal's structure and ground state.", "Nearly all the compounds of Fr from which the hull is built are copies of like elements' compounds, so a missing competing phase is likelier than usual.", "The gap of a halide in r²SCAN+rVV10 is typically 25 to 35% too narrow, by our tests.", "With spin–orbit coupling a gap in r²SCAN+rVV10 is usually too narrow, so it needn't be nearer the real one than the gap without."], "caution": "Some of these results are doubtful; see the notes after them.", "values": {"sites": {"Fr": {"Vzz_1e21_V_per_m2": 9.7, "asymmetry": 0.99}, "Li1": {"Vzz_1e21_V_per_m2": 0.018, "asymmetry": 0.84, "isotope": "7Li", "quadrupole_coupling_size_MHz": 0.017, "highest_NQR_line_MHz": 0.009}, "Li2": {"Vzz_1e21_V_per_m2": 0.025, "asymmetry": 0.29, "isotope": "7Li", "quadrupole_coupling_size_MHz": 0.024, "highest_NQR_line_MHz": 0.012}, "I1": {"Vzz_1e21_V_per_m2": 10.8, "asymmetry": 0.73, "Vzz_axis": "towards a neighbouring Li", "isotope": "127I", "quadrupole_coupling_size_MHz": 180, "highest_NQR_line_MHz": 49.9}, "I2": {"Vzz_1e21_V_per_m2": -6.68, "asymmetry": 0.77, "Vzz_axis": "at 72° to its shortest bond (to Li)", "isotope": "127I", "quadrupole_coupling_size_MHz": 111, "highest_NQR_line_MHz": 30.6}, "I3": {"Vzz_1e21_V_per_m2": -4.18, "asymmetry": 0.33, "Vzz_axis": "at 64° to its shortest bond (to Li)", "isotope": "127I", "quadrupole_coupling_size_MHz": 69.5, "highest_NQR_line_MHz": 20.4}}}, "structure": {"cell": {"a": 17.014, "b": 4.657, "c": 10.881, "beta": 115.31}, "sites": [["Fr", "4i", 0.186, 0, 0.7251], ["Li", "2a", 0, 0, 0], ["Li", "4i", 0.4511, 0, 0.7079], ["I", "2d", 0, 0.5, 0.5], ["I", "4i", 0.1378, 0, 0.3066], ["I", "4i", 0.3995, 0, 0.0588]], "relaxed_in": "r²SCAN+rVV10", "starting_structure": "a guess, made by putting other elements into another crystal's structure, with its cell estimated from like compounds, by learned potentials and a fit to DFT's volumes"}, "ground_state": {"method": "r²SCAN+rVV10", "program": "dft", "energy_above_hull_meV_per_atom": 5, "magnetic_order": "none"}, "notes_on_the_results": {"notes": ["By Löwdin's projections, I1's p orbital along the axis of Vzz holds 1.87 electrons, and the two across it 1.93 each on average; I2's p orbital along the axis of Vzz holds 1.92 electrons, and the two across it 1.89 each on average; I3's p orbital along the axis of Vzz holds 1.91 electrons, and the two across it 1.90 each on average. These counts move charge from anions to cations, so they compare only between sites with like neighbours, and to about 0.03 electron. In our tests an imbalance of under 0.2 electron followed the gradient poorly.", "Where the asymmetry is near 1, Vzz's sign and axis say little."]}, "run_times": {"this_property": ["r²SCAN+rVV10 single point with electric field gradients (10 atoms, 108 k-points): 17 s on 16 vCPUs (Intel Xeon).", "r²SCAN+rVV10 single point (10 atoms, 108 k-points): 27 s on 16 vCPUs (Intel Xeon).", "Together these used 12 vCPU-minutes."]}}